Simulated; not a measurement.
{"material": "amorphous SiO₂/largely crystalline HfO₂ with an oxide layer of 75% Mo and 25% Te", "family": "dipole layers between amorphous silica and largely crystalline hafnia", "design": {"dopant": "Te", "codopant": "Mo", "share": 75}, "added_cations_1e14_per_cm2": {"Mo": 5.44, "Te": 1.81}, "method": "Learned potentials made this structure. NEP89 quenched the two films, and PET-MAD relaxed them, and then, with every mass set to 25 u, melted the middle of the stack at 5000 K, held it at 3200 K for 4.5 ps, cooled it to 1400 K in 9 ps and then to 100 K, and relaxed it. r²SCAN at 500 eV (PAW, Γ point, dipole correction) then relaxed it for up to 12 steps, towards 0.12 eV/Å. Atoms tagged 0 stayed where the potentials put them, and those tagged 2 moved as one body. The undoped stacks' and crystalline oxides' values were calculated beforehand in the DFT code, with the same PAW files. A threshold shift is the vacuum step of a blank, which is the same stack with a layer of HfO₂, less this stack's.", "check_against_measurements": "This method missed its check: for six elements, differences between mean shifts were 0.32 V off, where 0.25 was allowed and predicting no change gives 0.44. That supports a large change's direction, and not its size. The other quantities are unchecked. No measured shift was compared for Mo. No measured shift was compared for Te.", "limits": "There is no silicon channel, gate metal or fixed charge, and the layer was put at the interface by hand. The potentials have no explicit long-range electrostatics. PET-MAD's energies favour large dipoles more than r²SCAN's do, so it probably exaggerates differences between layers. The slab's free faces can set its gap. The melt's height is fixed by an assumed volume for each oxide, which the added thickness mostly repeats.", "note": "This is one small glass. Its step scatters from glass to glass by 0.6 to 1.2 V, depending on the layer, so only the mean of many is a prediction. A state's shares are as the DFT code divides it among the atoms, and another division would give other shares.", "zero_of_the_shifts": "The blank only adds HfO₂ to HfO₂, which should shift nothing, yet its vacuum step lies 0.26 ± 0.05 V from that of the stack with no layer, for an unknown cause. So the zero of these shifts is unsure by about that much, and those from the blank were mostly more negative than the measured ones.", "threshold_shift_of_all_cells_V": {"mean": -0.479, "standard_error": 0.072, "cells": 123, "mean_from_the_stack_with_no_layer": -0.195}, "r2SCAN": {"vacuum_step_hafnia_less_silica_eV": -1.642, "slab_gap_eV": 2.111, "highest_filled_state_shares": {"O": 0.95, "Si": 0.03, "Hf": 0.01, "Mo": 0.01, "Te": 0.01}, "lowest_empty_state_shares": {"O": 0.35, "Si": 0.0, "Hf": 0.05, "Mo": 0.6, "Te": 0.0}, "threshold_shift_V": -0.033, "largest_force_left_eV_per_angstrom": 0.048, "dopants": {"Mo": {"effective_coordination_number": 4.17, "oxygen_bond_angstrom": 1.805, "share_of_its_oxygens_on_Si": 0.18, "share_of_its_oxygens_on_Hf": 0.54}, "Te": {"effective_coordination_number": 2.98, "oxygen_bond_angstrom": 1.884, "share_of_its_oxygens_on_Si": 0.67, "share_of_its_oxygens_on_Hf": 0.0}}, "Si_O_Si_bridges": 41, "oxygens_on_one_Si": 14, "O_O_bonds": 0}, "structure_from_the_learned_potentials": {"cell_angstrom": [10.5, 10.5, 31.0], "elements": "O O O Si O O O Si Si Si O O O O Si O O O O O O O O O O Si Si O O O Si Si O Si O O Si O O O Si Si Si O Si O O Si O O O O O O O O Si O Si O O Si Si O Si O Si Si O Si O O O Hf O O Hf O O Hf O O O Hf O O Hf Hf Hf O O Hf Hf O O O Hf Hf O O O O O O O Hf O Hf Hf Hf O O O O O O O Hf O O Hf O O Hf O Hf O O O Hf Hf O Hf O O O O O O O O Hf Hf O O Mo Te Mo O O O O O O O Mo Mo O O O O O Mo Mo O O O O O Te O O O O", "tags": "100111011010110110000010100110101110001000001010011100100010110000110111221221111112122221112211212222122111121212221111221121111111212112222121111111111111111111111111111111", "positions_angstrom": [[5.908, 10.055, 12.366], [8.244, 7.063, 5.313], [1.873, 1.411, 7.132], [2.129, 4.694, 10.934], [1.663, 5.02, 12.466], [2.274, 6.162, 10.286], [1.326, 9.439, 7.402], [6.966, 6.191, 10.967], [10.248, 2.918, 9.71], [7.905, 9.722, 8.609], [0.934, 0.63, 16.012], [9.821, 8.393, 6.592], [8.443, 6.269, 11.637], [8.501, 7.102, 14.118], [4.308, 3.884, 6.522], [10.039, 1.792, 10.884], [5.846, 3.044, 10.187], [9.495, 9.501, 8.938], [7.973, 9.884, 5.398], [5.726, 4.216, 5.798], [7.394, 2.097, 5.666], [3.8, 10.243, 7.627], [8.339, 8.839, 12.102], [7.485, 3.846, 7.715], [7.273, 5.844, 9.403], [7.238, 3.66, 6.102], [0.405, 1.994, 6.882], [1.122, 3.669, 10.167], [6.079, 5.074, 11.735], [1.698, 5.361, 7.868], [3.549, 8.224, 13.579], [2.68, 9.256, 8.249], [3.547, 3.992, 10.665], [2.597, 9.807, 11.367], [7.38, 2.895, 12.501], [7.784, 0.582, 7.728], [1.443, 4.853, 6.338], [3.001, 4.612, 5.827], [6.508, 3.934, 15.204], [8.394, 4.509, 5.324], [8.338, 4.94, 8.573], [3.43, 1.327, 7.522], [1.965, 6.646, 8.808], [0.536, 7.417, 8.865], [6.84, 9.139, 11.452], [4.382, 4.26, 8.126], [9.192, 4.125, 9.665], [0.031, 8.687, 7.994], [7.431, 8.528, 7.57], [2.399, 9.627, 9.788], [3.268, 8.453, 11.98], [3.673, 9.655, 14.247], [0.649, 3.451, 6.245], [0.347, 5.81, 5.535], [7.077, 9.808, 9.97], [4.195, 2.248, 6.435], [9.213, 5.822, 5.85], [9.158, 5.789, 7.477], [5.984, 3.438, 11.779], [9.852, 1.128, 6.002], [2.396, 7.156, 13.978], [9.011, 7.446, 12.583], [8.248, 0.815, 6.174], [3.086, 7.684, 8.189], [8.273, 8.459, 6.155], [10.147, 2.132, 8.277], [1.166, 6.306, 13.376], [4.416, 3.311, 9.471], [3.798, 1.894, 8.994], [2.371, 1.466, 16.088], [1.068, 10.164, 11.977], [6.234, 7.63, 11.149], [9.312, 1.006, 23.411], [5.389, 9.842, 24.112], [5.785, 10.069, 17.003], [4.115, 2.7, 25.309], [5.588, 6.163, 23.799], [0.559, 1.704, 21.511], [1.797, 6.949, 22.0], [4.246, 4.097, 21.154], [8.618, 1.889, 15.492], [2.87, 5.432, 20.379], [1.649, 5.23, 18.215], [3.008, 7.726, 25.056], [9.596, 7.918, 23.028], [1.22, 4.376, 23.616], [5.482, 2.63, 23.769], [7.942, 0.963, 24.947], [0.551, 6.372, 23.599], [0.693, 8.603, 17.221], [2.058, 7.732, 19.446], [6.23, 0.602, 21.151], [2.768, 4.379, 24.918], [3.569, 9.68, 25.504], [9.078, 3.712, 23.124], [8.227, 2.168, 20.764], [0.15, 2.574, 23.876], [2.351, 0.93, 20.825], [6.188, 8.111, 24.601], [7.037, 5.95, 25.296], [3.975, 4.283, 23.273], [6.503, 4.348, 23.392], [7.388, 7.962, 19.558], [8.902, 9.484, 24.909], [1.314, 8.321, 24.146], [9.604, 0.82, 20.391], [2.913, 2.8, 20.62], [3.553, 6.13, 18.595], [8.946, 4.033, 21.119], [8.163, 7.585, 24.47], [3.289, 0.646, 17.185], [9.311, 2.633, 25.429], [5.484, 2.51, 21.627], [1.637, 2.709, 25.481], [1.739, 6.134, 25.36], [1.292, 0.717, 23.941], [9.831, 9.542, 14.283], [8.743, 8.228, 21.126], [10.091, 7.43, 19.684], [4.973, 6.089, 21.818], [10.4, 9.813, 23.348], [4.042, 7.753, 23.398], [2.66, 9.702, 21.68], [6.25, 6.471, 20.355], [6.326, 0.02, 25.687], [4.584, 0.834, 13.38], [7.344, 7.155, 22.362], [4.581, 7.573, 19.666], [3.083, 1.696, 14.701], [3.493, 7.988, 21.427], [7.453, 9.318, 17.981], [10.071, 5.704, 21.801], [8.074, 4.276, 24.794], [5.391, 9.505, 21.959], [6.606, 0.902, 23.382], [8.696, 10.045, 16.562], [3.792, 7.93, 17.048], [6.836, 2.715, 25.277], [9.467, 6.009, 24.806], [3.992, 0.904, 23.433], [4.193, 5.991, 25.318], [0.94, 6.008, 20.344], [2.868, 1.099, 25.08], [10.425, 9.57, 21.349], [1.932, 2.816, 16.947], [9.757, 0.349, 15.324], [0.874, 1.554, 12.283], [4.915, 0.759, 18.064], [6.274, 1.322, 14.515], [10.166, 1.508, 13.679], [0.009, 4.231, 19.811], [5.403, 2.33, 17.758], [6.653, 7.646, 16.794], [4.318, 0.586, 19.839], [5.086, 5.011, 19.405], [7.365, 2.732, 14.382], [0.649, 8.881, 18.865], [8.887, 4.213, 14.129], [7.637, 5.103, 20.275], [4.871, 2.746, 12.69], [6.707, 0.274, 19.155], [0.133, 7.262, 12.562], [5.055, 7.196, 16.121], [0.596, 3.559, 18.03], [3.39, 0.639, 11.75], [9.898, 4.045, 16.94], [8.034, 10.089, 21.333], [4.693, 5.594, 16.75], [0.46, 5.779, 14.763], [9.108, 5.657, 15.234], [1.405, 0.011, 19.255], [9.358, 9.726, 18.989], [10.379, 2.041, 18.69], [4.871, 7.393, 14.291]]}, "structure_after_r2SCAN": {"cell_angstrom": [10.5, 10.5, 31.0], "elements": "O O O Si O O O Si Si Si O O O O Si O O O O O O O O O O Si Si O O O Si Si O Si O O Si O O O Si Si Si O Si O O Si O O O O O O O O Si O Si O O Si Si O Si O Si Si O Si O O O Hf O O Hf O O Hf O O O Hf O O Hf Hf Hf O O Hf Hf O O O Hf Hf O O O O O O O Hf O Hf Hf Hf O O O O O O O Hf O O Hf O O Hf O Hf O O O Hf Hf O Hf O O O O O O O O Hf Hf O O Mo Te Mo O O O O O O O Mo Mo O O O O O Mo Mo O O O O O Te O O O O", "tags": "100111011010110110000010100110101110001000001010011100100010110000110111221221111112122221112211212222122111121212221111221121111111212112222121111111111111111111111111111111", "positions_angstrom": [[6.046, 10.0, 12.404], [8.244, 7.063, 5.313], [1.873, 1.411, 7.132], [2.182, 4.676, 10.916], [1.767, 4.972, 12.464], [2.293, 6.148, 10.278], [1.326, 9.439, 7.402], [7.055, 6.155, 10.987], [10.271, 2.92, 9.703], [7.905, 9.722, 8.609], [1.226, 0.564, 15.945], [9.821, 8.393, 6.592], [8.553, 6.227, 11.608], [8.646, 6.956, 14.11], [4.308, 3.884, 6.522], [10.111, 1.777, 10.878], [5.906, 3.036, 10.146], [9.495, 9.501, 8.938], [7.973, 9.884, 5.398], [5.726, 4.216, 5.798], [7.394, 2.097, 5.666], [3.8, 10.243, 7.627], [8.453, 8.775, 12.139], [7.485, 3.846, 7.715], [7.292, 5.848, 9.409], [7.238, 3.66, 6.102], [0.405, 1.994, 6.882], [1.154, 3.664, 10.153], [6.2, 5.019, 11.757], [1.698, 5.361, 7.868], [3.704, 8.179, 13.549], [2.68, 9.256, 8.249], [3.599, 3.977, 10.662], [2.705, 9.769, 11.355], [7.509, 2.827, 12.449], [7.784, 0.582, 7.728], [1.443, 4.853, 6.338], [3.001, 4.612, 5.827], [6.847, 3.879, 15.197], [8.394, 4.509, 5.324], [8.338, 4.94, 8.573], [3.43, 1.327, 7.522], [1.965, 6.646, 8.808], [0.536, 7.417, 8.865], [6.958, 9.083, 11.479], [4.382, 4.26, 8.126], [9.204, 4.116, 9.66], [0.031, 8.687, 7.994], [7.431, 8.528, 7.57], [2.434, 9.622, 9.788], [3.391, 8.422, 11.953], [3.813, 9.605, 14.228], [0.649, 3.451, 6.245], [0.347, 5.81, 5.535], [7.122, 9.768, 9.998], [4.195, 2.248, 6.435], [9.213, 5.822, 5.85], [9.158, 5.789, 7.477], [6.108, 3.388, 11.746], [9.852, 1.128, 6.002], [2.55, 7.109, 13.944], [9.135, 7.372, 12.585], [8.248, 0.815, 6.174], [3.086, 7.684, 8.189], [8.273, 8.459, 6.155], [10.147, 2.132, 8.277], [1.305, 6.267, 13.371], [4.456, 3.299, 9.461], [3.798, 1.894, 8.994], [2.68, 1.347, 16.056], [1.179, 10.146, 11.95], [6.329, 7.586, 11.211], [9.742, 0.819, 23.292], [5.818, 9.655, 23.993], [6.164, 9.918, 16.871], [4.544, 2.513, 25.191], [6.017, 5.976, 23.68], [0.969, 1.523, 21.403], [2.215, 6.763, 21.887], [4.659, 3.918, 21.027], [8.816, 1.717, 15.432], [3.281, 5.261, 20.27], [1.989, 5.09, 18.137], [3.438, 7.538, 24.937], [10.019, 7.738, 22.908], [1.65, 4.189, 23.498], [5.911, 2.442, 23.65], [8.372, 0.776, 24.828], [0.98, 6.185, 23.48], [1.085, 8.441, 17.11], [2.449, 7.57, 19.329], [6.636, 0.415, 21.027], [3.198, 4.192, 24.8], [3.999, 9.493, 25.386], [9.5, 3.516, 23.013], [8.655, 2.002, 20.634], [0.579, 2.387, 23.757], [2.767, 0.745, 20.724], [6.617, 7.924, 24.482], [7.466, 5.763, 25.178], [4.404, 4.096, 23.155], [6.932, 4.161, 23.273], [7.792, 7.787, 19.43], [9.332, 9.297, 24.791], [1.743, 8.133, 24.028], [10.018, 0.65, 20.27], [3.319, 2.621, 20.532], [3.924, 5.953, 18.478], [9.335, 3.866, 21.022], [8.593, 7.397, 24.352], [3.644, 0.486, 17.075], [9.74, 2.446, 25.31], [5.902, 2.328, 21.505], [2.067, 2.522, 25.362], [2.168, 5.947, 25.241], [1.722, 0.53, 23.822], [10.175, 9.429, 14.214], [9.148, 8.056, 21.008], [10.489, 7.254, 19.58], [5.403, 5.91, 21.693], [10.829, 9.626, 23.229], [4.471, 7.566, 23.279], [3.071, 9.515, 21.582], [6.648, 6.29, 20.206], [6.755, -0.167, 25.568], [4.729, 0.798, 13.342], [7.764, 6.978, 22.25], [4.967, 7.393, 19.542], [3.325, 1.659, 14.656], [3.907, 7.806, 21.318], [7.8, 9.133, 17.864], [10.48, 5.518, 21.704], [8.504, 4.089, 24.676], [5.808, 9.312, 21.828], [7.035, 0.714, 23.264], [9.066, 9.895, 16.496], [4.146, 7.831, 16.984], [7.265, 2.528, 25.158], [9.896, 5.822, 24.688], [4.421, 0.716, 23.314], [4.623, 5.804, 25.199], [1.338, 5.839, 20.236], [3.297, 0.912, 24.961], [10.83, 9.394, 21.232], [2.332, 2.693, 16.942], [10.057, 0.244, 15.24], [0.997, 1.524, 12.196], [5.284, 0.596, 17.94], [6.428, 1.312, 14.47], [10.334, 1.439, 13.618], [0.386, 4.061, 19.722], [5.784, 2.166, 17.654], [6.97, 7.49, 16.661], [4.706, 0.405, 19.718], [5.48, 4.841, 19.257], [7.61, 2.636, 14.333], [1.039, 8.718, 18.756], [9.178, 4.075, 14.038], [8.026, 4.919, 20.162], [4.992, 2.69, 12.635], [7.075, 0.09, 19.029], [0.255, 7.199, 12.552], [5.349, 7.088, 15.999], [0.942, 3.42, 17.943], [3.506, 0.599, 11.731], [10.249, 3.905, 16.837], [8.443, 9.92, 21.203], [4.978, 5.476, 16.6], [0.619, 5.749, 14.767], [9.289, 5.493, 15.19], [1.8, -0.152, 19.158], [9.753, 9.533, 18.881], [10.737, 1.885, 18.576], [5.05, 7.346, 14.187]]}, "run_times": ["melt and quench of 2 cells with the learned potential PET-MAD, 64 runs (174 atoms): 2,649 to 7,517 s each on 4 vCPUs (AMD EPYC, Intel Xeon).", "r²SCAN relaxation, 128 runs (174 atoms): 119 to 996 s each on 16 vCPUs (AMD EPYC, Intel Xeon).", "HSE06 single point, 4 runs (174 atoms): 611 to 1,104 s each on 16 vCPUs (AMD EPYC, Intel Xeon)."]}